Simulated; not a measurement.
{"formula": "Ag2HgGeTeS3", "space_group": "Cm", "property": "spontaneous polarisation and its reversal", "method": {"name": "r²SCAN+rVV10, with a search for a non-polar structure from which the Berry phase could be followed, at 0 K", "program": "The DFT code, with our own scripts for that search", "known_error": "The error of these figures isn't known, since our tests against measurement counted no such run."}, "notes": ["Of two far references that were found, DFT was given only the one that a learned potential, PET-OMat, chose after relaxing each itself. No value here is the potential's.", "References were sought only in the crystal's primitive cell. An antipolar order that needs a larger cell wasn't tried, and could lie far lower, even below the crystal.", "The search can miss a real ferroelectric, as in our tests it did NaNO₂, which reverses by turning its groups.", "The values leave out spin–orbit coupling.", "The remaining notes are on the crystal's structure and ground state.", "r²SCAN+rVV10 puts Cu's and Ag's filled d levels too high, so such a compound's gap is typically 0.6 to 1.1 eV too narrow, and can close."], "caution": "Some of these results are doubtful; see the notes after them.", "values": {"spontaneous_polarisation_μC_per_cm2": null, "switching_barrier_upper_bound_meV_per_atom": null, "polar_well_depth_upper_bound_meV_per_atom": null, "ideal_switching_field_upper_bound_MV_per_cm": null}, "structure": {"cell": {"a": 8.299, "b": 7.956, "c": 7.139, "beta": 124.1}, "sites": [["Ag", "4b", 0, 0.1998, 0], ["Hg", "2a", 0.4423, 0, 0.477], ["Ge", "2a", 0.9406, 0, 0.4612], ["Te", "2a", 0.3139, 0, 0.7557], ["S", "2a", 0.8216, 0, 0.6726], ["S", "4b", 0.3535, 0.2756, 0.2332]], "relaxed_in": "r²SCAN+rVV10", "starting_structure": "a calculated one from the Open Quantum Materials Database"}, "ground_state": {"method": "r²SCAN+rVV10", "program": "dft", "energy_above_hull_meV_per_atom": 41, "magnetic_order": "none"}, "notes_on_the_results": {"notes": ["This run failed a check, so its figures are only in these notes, as calculated, and aren't given as values. The non-polar structure that was found is so distant that, without a firm path to it, it says little of the polar well.", "No polarisation or barrier is given. The reference is a non-polar structure halfway to the reversed crystal, but it has no gap, or one under 0.15 eV, in r²SCAN+rVV10 (whose gaps are usually too narrow). Each atom is taken straight to a nearby place of its kind in the reversed copy, so routes on which a group turns far, and most on which layers slide, aren't tried.", "Relaxed with its symmetry held, the reference has space group P-1, and came out 378 meV per atom above the crystal.", "With its own axes and origin, it has a = 5.14 Å, b = 6.256 Å, c = 6.61 Å, alpha = 114.81°, beta = 102.58° and gamma = 98.56°, with Ag at 2i (0.2311, 0.598, 0.9355), Hg at 1a (0, 0, 0), Ge at 1f (0.5, 0, 0.5), Te at 1h (0.5, 0.5, 0.5), S at 1g (0, 0.5, 0.5) and S at 2i (0.2694, 0.1596, 0.8144).", "The reference lies so high that it says little of how firmly the crystal is polar, and no depth is given for the polar well.", "The search found only far references, which take a large shear, or a shift of over 1.2 Å for some atom or 0.56 Å as a root mean square. A real crystal may well not switch by so long a route."]}, "run_times": {"this_property": ["The learned potential PET-OMat, screening of polarisation-switching paths (8 atoms, 2 paths): 12 s on 4 vCPUs (AMD EPYC).", "r²SCAN+rVV10 relaxation, 2 runs (8 atoms): 27 s (240 k-points, 7 steps) and 30 s (100 k-points, 17 steps) on 16 vCPUs (AMD EPYC).", "r²SCAN+rVV10 single point (8 atoms, 560 k-points): 23 s on 16 vCPUs (AMD EPYC).", "Together these used 22 vCPU-minutes."]}}